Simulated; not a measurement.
{"formula": "Sr2NiTeO6", "space_group": "Fm-3m", "property": "surface energy and band edges", "of": {"face": "(1 1 1)", "termination": "half a plane of Ni, with SrO3 at 1.17 Å beneath it as cut"}, "method": {"name": "r²SCAN+U (U = 2.4 eV on Ni) on a slab, with HSE06 for the band edges that are marked so", "program": "dft", "known_error": "Magnets with a gap are untested, and on ten faces of other crystals ionisation energies were on average 0.8 eV too low in r²SCAN and 0.4 eV off in HSE06, and up to 1.7 and 1.1 too low. No slab in those tests had a U."}, "notes": ["The slab was started in the crystal's magnetic order, and no other was tried at the face.", "The band edges are the crystal's own, and leave out the face's states in the gap.", "The moments are sizes, for each element's outermost atoms, however deep those lie. Each is within a sphere whose radius is about 0.4 of its atom's shortest bond, so a change in that bond at the face changes the value by that alone.", "The cut leaves half of one plane on each side, and a face that ends in a whole plane can have very different values.", "With a U, the d or f electrons at a face may have several states, and no other was sought.", "The slab is bare and stoichiometric. A learned potential (PET-OMat) chose its cut and starting positions, from which r²SCAN+U relaxed it, with its middle held. A reconstruction may have been missed.", "The values leave out spin–orbit coupling.", "The remaining notes are on the crystal's structure and ground state.", "In our tests on oxides of divalent Mn or Ni, the gap in r²SCAN with a U was mostly too narrow, by up to 1.8 eV.", "r²SCAN+U can choose the wrong magnetic order, or give one to a crystal that really has none."], "caution": "Some of these results are doubtful; see the notes after them.", "values": {"surface_energy_J_per_m2": null, "ionisation_energy_eV": 5.25, "electron_affinity_eV": 2.5, "ionisation_energy_hse06_eV": 5.77, "electron_affinity_hse06_eV": 2.18, "gap_at_face_eV": 2.58, "filled_surface_states_above_valence_top_eV": 0.17, "tensile_surface_stress_averaged_over_directions_N_per_m": -0.8, "outer_atoms_move_out_from_slab_middle_A": {"Ni": -0.55}, "moment_within_spheres_of_topmost_atoms_μB": {"Ni": 1.51}, "their_moment_within_spheres_in_the_crystal_μB": {"Ni": 1.7}}, "structure": {"cell": {"a": 7.917}, "sites": [["Sr", "8c", 0.25, 0.25, 0.25], ["Ni", "4a", 0, 0, 0], ["Te", "4b", 0.5, 0.5, 0.5], ["O", "24e", 0.2583, 0, 0]], "relaxed_in": "r²SCAN+U (U = 2.4 eV on Ni)", "starting_structure": "a calculated one from the Materials Project", "slab": {"atoms": 100, "thickness_A": 22.9, "surface_cell": {"a": 5.6, "b": 9.69, "gamma": 90.0}}}, "ground_state": {"method": "r²SCAN+U", "program": "dft", "energy_above_hull_meV_per_atom": 10, "magnetic_order": "antiferromagnetic"}, "notes_on_the_results": {"notes": ["Relaxed in a learned potential, the crystal would itself distort in this face's cell. That may have lowered the surface energy by up to 0.13 J/m², so it isn't given as a value. The slab's free planes may have distorted too, so its other values are less sure.", "The cut breaks 22.1 Sr–O (2.80 Å) and 11.1 Ni–O (2.04 to 2.05 Å) bonds per nm², for the two new faces together.", "The remaining notes are on the crystal's structure and ground state.", "The crystal lies 10 meV per atom above another structure of this formula, one from the Materials Project in space group C2/m."]}, "run_times": {"this_property": ["The learned potential PET-OMat, first guess at the structure, which DFT may not use (20 atoms): 9 s on 4 vCPUs (AMD EPYC).", "The learned potential PET-OMat, screening and relaxations of candidate slabs, 4 runs: from 69 s (at most 96 atoms, 1 face) to 5.7 min (at most 96 atoms, 6 faces) on 16 vCPUs, summing to 14 min.", "r²SCAN+U relaxation in a fixed cell, 8 runs (spin-polarised, cell with vacuum): from 35 s (40 atoms, 9 k-points, 5 steps) to 4.5 min (100 atoms, 6 k-points, 7 steps) on 16 vCPUs, summing to 13 min.", "r²SCAN+U single point, 11 runs (spin-polarised, cell with vacuum): from 25 s (40 atoms, 25 k-points) to 4.4 min (100 atoms, 12 k-points) on 16 vCPUs (Intel Xeon), summing to 14 min.", "r²SCAN+U single point, 6 runs (spin-polarised): from 21 s (20 atoms, 5×5×5 k-mesh) to 80 s (40 atoms, 6 k-points, cell with vacuum) on 4 vCPUs (Intel Xeon), summing to 4.4 min.", "r²SCAN+U single point with band energies, 4 runs (spin-polarised, cell with vacuum): from 79 s (60 atoms, 12 k-points, bands at 22 k-points) to 9.8 min (100 atoms, 12 k-points, bands at 18 k-points) on 16 vCPUs (Intel Xeon), summing to 15 min.", "r²SCAN+U single point with band energies (20 atoms, 32 k-points, bands at 1 k-point, spin-polarised): 17 s on 4 vCPUs (Intel Xeon).", "HSE06 single point with band energies (20 atoms, 32 k-points, bands at 1 k-point, spin-polarised): 36 s on 16 vCPUs (AMD EPYC).", "HSE06 single point, 4 runs (spin-polarised, cell with vacuum): from 3.0 min to 4.7 min (both of those: 40 atoms, 9 k-points) on 16 vCPUs (Intel Xeon), summing to 15 min.", "Together these used 19 vCPU-hours.", "These runs were for 4 cuts of its faces together."]}}